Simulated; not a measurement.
{"formula": "BeSiP2", "space_group": "I-42d", "property": "point defect", "of": {"defect": "Be on Si's site"}, "method": {"name": "r²SCAN supercell at one k-point, searched from several starting structures in PBEsol, corrected for its size, and set against HSE06's band edges", "program": "VASP 6.6.1, with our DFT code for the band edges and the permittivity, and pydefect 0.10.1 for the correction"}, "notes": ["Charges from 0 to −2 were calculated, in a supercell of 48 atoms whose images lie 9.6 Å apart. There, at one mean-value k-point, away from Γ, VASP relaxed nine defect structures with PBEsol, and then, with r²SCAN, the best at each charge that the defect held. A relaxation stops, often at its first step in the second functional, once it is predicted to gain under 4 meV more in the first or 8 meV in the second, and that gain is counted. One that runs out of steps may have up to 50 meV left. The size correction (after Kumagai and Oba) uses a static permittivity of 9.7 to 10.1 by axis.", "The remaining notes are on the crystal's structure and ground state.", "The gap in r²SCAN is typically 20 to 30% too narrow, by our tests."], "caution": "Some of these results are doubtful; see the notes after them.", "values": {"host_band_gap_eV": 1.87, "stable_charges": [0, -1, -2], "further_charges_may_be_stable": true, "transition_levels": [{"charges": "0/-1", "above_valence_band_eV": 0.29, "below_conduction_band_eV": 1.58, "kind": "probably a shallow acceptor"}, {"charges": "-1/-2", "above_valence_band_eV": 0.66, "below_conduction_band_eV": 1.21}], "formation_energy_with_fermi_level_at_valence_band_top_eV": {"0": 2.06, "-1": 2.36, "-2": 3.02}, "formation_energy_with_fermi_level_in_mid_gap_eV": 1.15, "growth_for_these_energies": {"favours_the_defect": "most", "chemical_potentials_from_elements_at_0_K_eV": {"Be": -0.23, "Si": -0.61}, "in_equilibrium_with": ["solid BeP₂ from the Materials Project", "solid Be₃P₂ (structure by analogy)"]}, "opposite_growth": {"chemical_potentials_from_elements_at_0_K_eV": {"Be": -1.09, "Si": 0.0}, "in_equilibrium_with": ["solid SiP from the Materials Project"], "adds_to_formation_energy_eV": 1.47}, "unpaired_electrons": {"0": 0, "-1": 1, "-2": 0}}, "structure": {"cell": {"a": 5.117, "c": 10.201}, "sites": [["Be", "4a", 0, 0, 0], ["Si", "4b", 0, 0, 0.5], ["P", "8d", 0.2367, 0.25, 0.125]], "relaxed_in": "r²SCAN", "starting_structure": "a calculated one from the Alexandria database"}, "ground_state": {"method": "r²SCAN", "program": "our DFT code", "energy_above_hull_meV_per_atom": 0, "magnetic_order": "none"}, "notes_on_the_results": {"notes": ["Aligned by the mean electrostatic potential, HSE06's valence-band top lies 0.33 eV below r²SCAN's, and its conduction-band bottom 0.07 eV above r²SCAN's, whose gap is 1.47 eV with the supercell's settings. Unless it is said below, a deep level stays put while those edges move, so its depth changes by that edge's shift.", "At a charge of 0 and −1 the hole has a wide orbital made of the band's own states, so that hole's energy is counted from the valence-band top, and moves with it from r²SCAN to HSE06.", "At a charge of −2, it has 4 P at 2.17 Å, where Si had 4 P at 2.25 Å. At a charge of −1, with one unpaired electron, it has 4 P at 2.15 to 2.21 Å, where Si had 4 P at 2.25 Å. At a charge of 0, it has 4 P at 2.13 to 2.24 Å, where Si had 4 P at 2.25 Å.", "The following capture's numbers are only for information, and aren't settled, since a carrier has a wide orbital, which so small a cell confines. At a charge of −1 the defect can capture an electron from the conduction-band bottom, which frees 1.21 eV. The atoms then move, by 0.5 amu^½ Å in mass-weighted distance, and give 0.10 eV to phonons, so the emission peaks at 1.10 eV. Of that relaxation, 0.03 eV is the correction for the cell's size, mostly for the ions' polarisation beyond it. The motion and its forces are only those within the cell. They relax too little within the cell for the phonons' energy to be told from noise, but by a classical estimate the band is 0.17 eV wide at half its height at 300 K. As it came, that energy is 63 meV, for a Huang–Rhys factor of 1.6, which is only for information. The two states' parabolas cross 2.9 eV up, which is the classical barrier to capture without light. Any error in HSE06's gap passes into these energies.", "No run was made at a positive charge, since the search stops where PBEsol shows no level of the defect's own for more holes, so such a state isn't ruled out.", "With the Fermi level less than 0.36 eV below the conduction-band bottom its energy is below zero, so it would form until it had pushed the Fermi level back.", "The level (0/−1) is probably shallow, since nearly all of its depth is the correction for the cell's size. This Be has no valence electron left to give once the defect's charge is −2, so at 0 the further holes are on the host's atoms. Only the nearest neighbours are listed, so longer bonds may be left out."], "on_the_method": {"known_error": "This sort of defect wasn't checked systematically, but donors' levels deeper than 0.1 eV were 0.4 eV from measured ones on average, and anion vacancies' 0.6 eV; formation energies were 0.5 eV off for Schottky and Frenkel pairs, nearly all in halides, and a like calculation of neutral oxygen vacancies was 0.8 eV off."}}, "run_times": {"this_property": ["Our DFT code, r²SCAN single point (8 atoms, 75 k-points): 4 s on 4 vCPUs (Intel Xeon 6975P-C).", "Our DFT code, HSE06 single point with band energies (8 atoms, 147 k-points, bands at 2 k-points): 4.2 min on 16 vCPUs (Intel Xeon).", "Our DFT code, r²SCAN single point with band energies (8 atoms, 147 k-points, bands at 4 k-points): 6 s on 4 vCPUs (Intel Xeon).", "Our DFT code, r²SCAN DFPT Γ-point phonons, permittivity and Born charges with their ground state (8 atoms, 200 k-points, 600-point k-mesh for the density and further k-points of its own for the field's response): 17 s on 16 vCPUs (AMD EPYC).", "pydefect, finite-size charge corrections, 9 runs: 2 to 3 s each on 4 vCPUs (AMD EPYC), summing to 25 s.", "Its runs, timed or not, include those on the perfect crystal, and any on an element, but not those behind its hull of competing phases."]}}